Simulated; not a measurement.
{"formula": "BeAlB", "space_group": "F-43m", "property": "Seebeck coefficient against doping and temperature", "of": {"carriers": "electrons"}, "method": {"name": "Boltzmann equation at a constant relaxation time, on r²SCAN's bands with spin–orbit coupling", "program": "The DFT code and BoltzTraP2 26.3.1", "known_error": "In our tests on six undoped semimetals at 300 K, it had the wrong sign in four, and missed the measured coefficients by 9 to 177 μV/K. In later tests with the DFT code on ScAs and WSi₂, whose bands overlap by over 1 eV, it had the right signs, and missed their small coefficients by up to 7 μV/K. In our tests on 18 doped crystals with gaps under 1 eV in r²SCAN, it missed 76 measured coefficients by 24 μV/K in the median, and nine in ten by under 100."}, "notes": ["BoltzTraP2 interpolated the bands from 262 k-points that symmetry leaves distinct, and misses further points near the edges by about 2 meV.", "Each mass is that of one parabolic band with as many electrons and the same conductivity or Seebeck coefficient. Those are of the electrons alone, and count the undoped crystal's own among them.", "While one sign of carrier conducts, the coefficient depends on how the relaxation time changes with energy, and not on its length. The second set of values has scattering in proportion to the density of states, which in doped crystals missed measurements by more, nearly always falling short, and sometimes had the wrong sign.", "Doping only moves the Fermi level in the static crystal's bands, which is crude at 10²¹ per cm³. Phonon drag and polarons are left out, and whether the crystal can be so doped or so heated isn't calculated."], "caution": "Some of these results are doubtful; see the notes after them.", "values": {"net_doping_per_cm3": [1e+18, 1e+19, 1e+20, 1e+21], "seebeck_coefficient_microvolt_per_K": {"300 K": [20, -19, -82, -24], "600 K": [19, 5, -88, -48], "900 K": [17, 10, -57, -71]}, "seebeck_coefficient_with_scattering_by_density_of_states_microvolt_per_K": {"300 K": [-57, -70, -53, -7], "600 K": [-50, -55, -74, -16], "900 K": [-43, -46, -65, -27]}, "conductivity_over_relaxation_time_1e18_per_ohm_m_s": {"300 K": [3.4, 3.5, 10, 77], "600 K": [9.1, 9.0, 12, 77], "900 K": [16, 16, 17, 76]}, "undoped_seebeck_coefficient_microvolt_per_K": {"300 K": 25, "600 K": 21, "900 K": 18}, "undoped_seebeck_coefficient_with_scattering_by_density_of_states_microvolt_per_K": {"300 K": -55, "600 K": -49, "900 K": -42}, "undoped_conductivity_over_relaxation_time_1e18_per_ohm_m_s": {"300 K": 3.4, "600 K": 9.1, "900 K": 16}, "undoped_carriers_of_each_sign_per_cm3": {"300 K": 1.8e+19, "600 K": 4.9e+19, "900 K": 9.1e+19}, "fermi_level_above_the_conduction_band_bottom_eV": {"300 K": [0.02, 0.03, 0.11, 0.48], "600 K": [0.04, 0.04, 0.11, 0.47], "900 K": [0.05, 0.05, 0.1, 0.46]}, "conductivity_mass_in_electron_masses": {"300 K": [0.27, 0.27, 0.28, 0.37], "600 K": [0.29, 0.29, 0.3, 0.37], "900 K": [0.31, 0.31, 0.31, 0.37]}, "seebeck_mass_in_electron_masses": {"300 K": [0.64, 0.64, 0.65, 0.79], "600 K": [0.65, 0.65, 0.66, 0.8], "900 K": [0.67, 0.67, 0.68, 0.83]}, "highest_power_factor_over_relaxation_time_1e10_W_per_m_K2_s": {"300 K": 6.7, "600 K": 19, "900 K": 39}, "doping_at_that_power_factor_per_cm3": {"300 K": 1e+20, "600 K": 3e+20, "900 K": 1e+21}, "seebeck_coefficient_at_that_power_factor_microvolt_per_K": {"300 K": -81, "600 K": -81, "900 K": -71}, "with_a_coefficient_of_at_least_100_microvolt_per_K": {"highest_power_factor_over_relaxation_time_1e10_W_per_m_K2_s": {"900 K": 29}, "doping_at_that_power_factor_per_cm3": {"900 K": 3e+20}, "seebeck_coefficient_at_that_power_factor_microvolt_per_K": {"900 K": -100}}, "gap_of_these_bands_eV": 0.0}, "structure": {"cell": {"a": 4.95}, "sites": [["Be", "4a", 0, 0, 0], ["Al", "4b", 0.5, 0.5, 0.5], ["B", "4c", 0.25, 0.25, 0.25]], "relaxed_in": "r²SCAN", "starting_structure": "a calculated one from the Materials Project"}, "ground_state": {"method": "r²SCAN", "program": "dft", "energy_above_hull_meV_per_atom": 0, "magnetic_order": "none"}, "notes_on_the_results": {"notes": ["The undoped crystal's own electrons and holes change the coefficient by 10 μV/K or more up to 10¹⁹ per cm³ at 300 K, up to 10²⁰ at 600 K and up to 10²⁰ at 900 K, and the second set's often at heavier doping and lower temperature too. Those values, of which some even have their sign reversed, hang on the gap, and on giving electrons and holes the same relaxation time. r²SCAN can close a real gap. HSE06 gives these bands a gap of 0.24 eV.", "The bands have next to no gap or overlap, against a gap or overlap of under 0.05 eV without spin–orbit coupling. A narrow gap or an overlap can change much with the method, and these results with it.", "Within 0.3 eV of their bottom, the conduction bands have minima at X (3 valleys). Valleys with a barrier of under 15 meV between them count as one.", "If the real crystal has a gap, even HSE06 may leave it too narrow or closed, since the structure was relaxed without one, which can move the bonds that set it.", "The undoped values hang on the gap, and the coefficient above all on the assumption that electrons and holes have the same relaxation time. At 300, 600 and 900 K the two sets disagree even in its sign, so the bands alone don't settle it.", "The highest power factor is sought among the dopings of 10¹⁷ to 10²¹ per cm³ that give the coefficient the carriers' own sign, and leave the Fermi level within 0.5 eV of the gap. At 900 K it is still rising at one of those limits. At 300, 600 and 900 K its coefficient is under 100 μV/K in size, so the carriers' own conduction of heat would leave a poor thermoelectric.", "The remaining notes are on the crystal's structure and ground state.", "The ground state's bands, in r²SCAN, touch or overlap only slightly, and that functional can close a real gap."]}, "run_times": {"this_property": ["r²SCAN+SOC single point with band energies, 4 runs (3 atoms, 12×12×12 k-mesh): from 6 s (bands at 56 k-points) to 8 s (bands at 99 k-points) on 4 vCPUs (Intel Xeon), summing to 29 s.", "BoltzTraP2, band interpolation and Boltzmann transport (3 atoms, 10 bands, 262 irreducible k-points): 39 s on 4 vCPUs (AMD EPYC).", "BoltzTraP2, band interpolation and search for valleys (3 atoms, 10 bands, 262 irreducible k-points): 49 s on 4 vCPUs (AMD EPYC).", "Together these used 7.8 vCPU-minutes."]}}